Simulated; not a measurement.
{"formula": "BaSrYSbO6", "space_group": "F-43m", "property": "electric field gradients and quadrupole couplings", "method": {"name": "r²SCAN", "program": "dft", "known_error": "In our tests on 74 crystals, 83 quadrupole couplings of various elements lay typically 10% from the measured ones, and within 25% four times in five, though small ones can be far off."}, "notes": ["The gradients are for atoms at rest. Vzz is the tensor's principal value of largest size. A coupling is the size of eQVzz/h, for the isotope's tabulated quadrupole moment Q (Stone, IAEA, INDC(NDS)-0833, 2021).", "Spin–orbit coupling is left out, which can move the gradients at and beside Sb. In our tests it moved some heavy elements' by next to nothing, and Bi's in Bi₂Se₃ by over half.", "The remaining notes are on the crystal's structure and ground state.", "The gap in r²SCAN is typically 20 to 30% too narrow, by our tests."], "values": {"sites": {"Ba": {"Vzz_1e21_V_per_m2": 0.0}, "Sr": {"Vzz_1e21_V_per_m2": 0.0}, "Y": {"Vzz_1e21_V_per_m2": 0.0}, "Sb": {"Vzz_1e21_V_per_m2": 0.0}, "O": {"Vzz_1e21_V_per_m2": 5.89, "asymmetry": 0.24, "Vzz_axis": "along ⟨100⟩ (along its bonds to Sb and Y)", "isotope": "17O", "quadrupole_coupling_size_MHz": 3.65, "highest_NQR_line_MHz": 1.08}}}, "structure": {"cell": {"a": 8.373}, "sites": [["Ba", "4a", 0, 0, 0], ["Sr", "4b", 0.5, 0.5, 0.5], ["Y", "4c", 0.25, 0.25, 0.25], ["Sb", "4d", 0.75, 0.75, 0.75], ["O", "24g", 0.5135, 0.25, 0.25]], "relaxed_in": "r²SCAN", "starting_structure": "a calculated one from the Materials Project"}, "ground_state": {"method": "r²SCAN", "program": "dft", "energy_above_hull_meV_per_atom": 27, "magnetic_order": "none"}, "notes_on_the_results": {"notes": ["By Löwdin's projections, O's p orbital along the axis of Vzz holds 1.57 electrons, and the two across it 1.75 each on average. These counts move charge from anions to cations, so they compare only between sites with like neighbours, and to about 0.03 electron. In our tests an imbalance of under 0.2 electron followed the gradient poorly.", "The remaining notes are on the crystal's structure and ground state.", "Another structure of this formula, one from the Materials Project in space group P222, lies 12 meV per atom below the crystal."]}, "run_times": {"this_property": ["r²SCAN single point with electric field gradients (10 atoms, 7×7×7 k-mesh): 9 s on 4 vCPUs (AMD EPYC).", "r²SCAN single point (10 atoms, 7×7×7 k-mesh): 10 s on 4 vCPUs (AMD EPYC).", "Together these used 76 vCPU-seconds."]}}